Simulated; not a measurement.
{"formula": "Sc(H2PO4)3", "space_group": "R3c", "property": "orbital make-up of the electronic states", "method": {"name": "r²SCAN, with Löwdin's projections of the states", "program": "our DFT code", "known_error": "In our tests on 61 crystals, our DFT code and VASP agreed within 0.05 eV on a centre and 1 point on a share nine times in ten, but another choice of orbitals often changes a share by 10 to 60% of itself, and typically moves a centre by 0.1 eV, or by 0.3 for an early metal's d and 0.7 for a metal's p."}, "notes": ["Our DFT code projects the states on free atoms' orbitals, made orthogonal by Löwdin's method, and our own script averages over energy, so counts and shares are approximate.", "A shell's centre is the mean energy of the middle 80% of its filled states, over all its element's atoms, and its marks are the means around their 10% and 90% points. Its count includes its share of the bonds, so a formally empty shell has one too.", "What a shell has below the lowest energy that is counted, as in the 2s bands of N, O and F, is left out, so its count can be short.", "Energies are from the valence-band top, and states are counted down to −12 eV. A shell may have gaps between its marks, so its centre is a mean and needn't be a level. Weight in a distant band can pull a mark far out, and the centre too.", "The shares of the highest filled and the lowest empty state are means over any states that are degenerate with them. Those within 0.3 eV can differ, since a flatter band nearby can outweigh that state.", "The rest of the states lies in shells that aren't named, such as most elements' outer s, or in no orbital, as between the atoms. At the lowest empty state it is so large that the named shells are a poor description. Most metals' empty p shells aren't projected on, so their neighbours' counts and shares take in part of that weight.", "The d shell of Sc is wide enough to take in part of the neighbours' states, so its weight in the filled states can be too high.", "The remaining notes are on the crystal's structure and ground state.", "The gap in r²SCAN is typically 20 to 30% too narrow, by our tests."], "structure": {"cell": {"a": 8.3, "c": 26.02}, "sites": [["Sc", "6a", 0, 0, -0.0006], ["H", "18b", -0.0162, 0.4967, 0.019], ["H", "18b", 0.0526, 0.2615, 0.7622], ["P", "18b", 0.0105, 0.3314, 0.5836], ["O", "18b", 0.0327, 0.5022, 0.9498], ["O", "18b", 0.0541, 0.2285, 0.544], ["O", "18b", 0.1604, 0.4371, 0.622], ["O", "18b", 0.1798, 0.3813, 0.8889]], "relaxed_in": "r²SCAN", "starting_structure": "a calculated one from the Materials Project"}, "values": {"filled_shells": {"Sc 3d": {"electrons_per_atom": 1.1, "centre_eV": -3.2, "lower_mark_eV": -6.0, "upper_mark_eV": -0.9}, "H 1s": {"electrons_per_atom": 0.3, "centre_eV": -7.53, "lower_mark_eV": -9.1, "upper_mark_eV": -4.1}, "P 3p": {"electrons_per_atom": 1.1, "centre_eV": -5.14, "lower_mark_eV": -8.0, "upper_mark_eV": -2.0}, "O 2p": {"electrons_per_atom": 5.0, "centre_eV": -2.88, "lower_mark_eV": -7.3, "upper_mark_eV": -0.5}}, "shares_within_0.3_eV_of_the_valence_band_top_percent": {"O 2p": 97, "P 3p": 1, "Sc 3d": 1, "the rest": 2}, "shares_within_0.3_eV_of_the_conduction_band_bottom_percent": {"Sc 3d": 85, "O 2p": 6, "P 3p": 3, "H 1s": 1, "the rest": 4}, "shares_of_the_highest_filled_state_percent": {"O 2p": 97, "P 3p": 1, "the rest": 2}, "shares_of_the_lowest_empty_state_percent": {"H 1s": 32, "Sc 3d": 8, "O 2p": 2, "the rest": 57}}, "ground_state": {"method": "r²SCAN", "program": "our DFT code", "energy_above_hull_meV_per_atom": 0, "magnetic_order": "none"}, "run_times": {"this_property": ["Our DFT code, r²SCAN single point with density of states (44 atoms, 4×4×4 k-mesh, 8×8×8 k-mesh for the density of states): 69 s on 16 vCPUs (AMD EPYC)."]}}